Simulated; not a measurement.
{"formula": "Rb4CrS4", "space_group": "P4_2/nmc", "property": "effective masses", "method": {"name": "r²SCAN+rVV10 without spin–orbit coupling or phonons, as the bare bands' conductivity masses, averaged over each edge's carriers at 300 K", "program": "The DFT code and BoltzTraP2 26.3.1", "known_error": "We have no test on magnets or on bands as narrow as its holes', whose masses depend strongly on the functional, and whose real carriers often hop as small polarons."}, "notes": ["A carrier's mass is the harmonic mean over directions.", "The distance to the next band is the least at one k-point, among the states within 0.1 eV of the edge.", "A density-of-states mass is that of one band with both spins which would hold as many carriers.", "The moments are held in their order, which a real crystal may have lost at 300 K. Another order, even of nearly the same energy, can halve or double a heavy mass.", "The remaining notes are on the crystal's structure and ground state.", "Without a U, the gap in r²SCAN+rVV10 of a compound with moments on an open d shell can be several times too narrow.", "r²SCAN+rVV10 can choose the wrong magnetic order, or give one to a crystal that really has none."], "caution": "Some of these results are doubtful; see the notes after them.", "values": {"electron_mass_mₑ": 2.9, "electron_masses_by_direction_mₑ": {"in the ab plane": 2.2, "along c": 8.4}, "electron_density_of_states_mass_mₑ": 4.4, "effective_density_of_conduction_states_at_300_K_per_cm3": 2.3e+20, "conduction_bottom_at": "R", "distance_to_the_next_conduction_band_of_its_spin_eV": 0.0, "distance_to_the_conduction_bottom_of_the_other_spin_eV": 0.82, "hole_mass_mₑ": 4.3, "hole_masses_by_direction_mₑ": {"in the ab plane": 3.6, "along c": 6.6}, "hole_density_of_states_mass_mₑ": 2.3, "effective_density_of_valence_states_at_300_K_per_cm3": 8.6e+19, "valence_top_at": "Γ", "distance_to_the_next_valence_band_of_its_spin_eV": 0.03, "distance_to_the_valence_top_of_the_other_spin_eV": 0.83}, "structure": {"origin_choice": 2, "cell": {"a": 9.049, "c": 6.933}, "sites": [["Rb", "8g", 0.25, 0.0292, 0.6021], ["Cr", "2a", 0.75, 0.25, 0.75], ["S", "8g", 0.25, 0.5479, 0.0744]], "relaxed_in": "r²SCAN+rVV10", "starting_structure": "a calculated one from the Alexandria database"}, "ground_state": {"method": "r²SCAN+rVV10", "program": "dft", "energy_above_hull_meV_per_atom": 16, "magnetic_order": "ferromagnetic", "kind_of_order_is_decided_in_this_method": false}, "notes_on_the_results": {"notes": ["Two bands of one spin meet at the conduction bottom, to within 5 meV.", "The gap of these bands, 1.18 eV, is well under HSE06's, 2.31, but HSE06 can overstate the gaps of such compounds, so either may be the nearer.", "The remaining notes are on the crystal's structure and ground state.", "The crystal lies 16 meV per atom above another structure of this formula, one built by analogy with a form of Rb₄SnS₄, in space group P-43n.", "The magnetic order is undecided, since the lowest states are too close to rank with confidence.", "The gap depends on the order: in r²SCAN+rVV10 and on the same k-points, another state, with opposed spins and no net moment, has a gap that is 0.16 eV wider."]}, "run_times": {"this_property": ["r²SCAN+rVV10 single point with band energies, 6 runs (18 atoms, 64 k-points, spin-polarised): from 11 s (bands at 1 k-point) to 66 s (bands at 320 k-points) on 16 vCPUs (AMD EPYC), summing to 3.7 min.", "BoltzTraP2, band interpolation and Boltzmann transport (18 atoms, 10 bands, 345 irreducible k-points): 4 s on 4 vCPUs (AMD EPYC).", "Together these used 59 vCPU-minutes."]}}